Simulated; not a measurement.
{"material": "amorphous Ge₃₈Sb₂₉Se₃₃", "nominal_atomic_percent": {"Ge": 38.0, "Sb": 29.0, "Se": 33.0}, "how_its_cells_were_made": "A learned potential (a NEP) cooled 6 melts of about 100 atoms (starting temperature 1200 K) at 0.7 K/ps, under 0.3 GPa, and another, PET-MAD, annealed them. VASP, in r²SCAN+rVV10 without spin, then relaxed each glass's atoms and volume at 0 K. The melts were cooled under a load, which was chosen to bring six trial glasses near their measured densities. So fast a quench leaves more disorder than a real glass has, and the composition may really crystallise or unmix.", "cell": "Number 5 of 6. One cell's values scatter about the glass's.", "atoms_in_the_cell": {"Ge": 37, "Sb": 28, "Se": 32}, "structure": {"method": "A learned potential's quench, last relaxed in r²SCAN+rVV10 by our DFT code.", "cubic_cell_side_angstrom": 13.979, "positions_angstrom": {"Ge": [[11.67, 6.53, 6.49], [5.12, 7.09, 7.44], [12.26, 9.45, 11.82], [4.84, 3.14, 10.94], [13.3, 1.05, 2.56], [10.57, 9.46, 8.3], [6.58, 13.67, 3.03], [0.34, 4.41, 2.75], [7.93, 4.12, 13.27], [8.78, 10.15, 13.54], [0.64, 4.91, 5.17], [3.29, 6.64, 2.57], [2.96, 1.71, 11.7], [0.13, 7.86, 0.83], [10.16, 10.68, 11.56], [2.1, 8.27, 4.07], [1.35, 4.99, 12.69], [13.12, 3.21, 6.45], [7.64, 1.84, 0.11], [1.46, 5.85, 1.13], [5.97, 11.6, 1.78], [9.95, 4.54, 11.9], [9.35, 1.72, 1.9], [2.61, 0.35, 9.63], [8.64, 5.8, 8.6], [11.0, 12.89, 10.9], [10.31, 9.4, 1.42], [11.86, 8.17, 13.89], [7.72, 1.87, 9.0], [11.25, 5.74, 13.73], [3.46, 5.25, 7.44], [5.84, 9.55, 4.72], [12.6, 8.62, 9.52], [4.53, 3.31, 8.51], [12.47, 6.02, 9.45], [13.66, 11.38, 1.15], [3.31, 11.81, 12.38]], "Sb": [[5.88, 5.53, 2.28], [3.33, 10.58, 4.71], [1.43, 6.29, 8.83], [9.29, 0.68, 11.98], [0.32, 10.58, 8.86], [11.33, 11.66, 2.44], [13.31, 13.79, 11.8], [2.51, 8.88, 9.58], [13.78, 10.86, 6.02], [11.39, 1.03, 0.18], [5.48, 9.24, 12.37], [12.05, 3.85, 1.5], [9.84, 3.93, 3.28], [0.03, 0.08, 8.8], [5.86, 5.33, 12.17], [8.84, 5.77, 1.32], [3.88, 8.69, 0.8], [6.68, 11.77, 13.2], [9.34, 7.87, 3.37], [5.8, 12.65, 6.99], [0.85, 13.55, 5.96], [10.95, 11.37, 6.45], [5.37, 1.64, 1.57], [12.43, 0.87, 5.28], [10.21, 2.52, 10.0], [3.33, 11.27, 1.88], [11.08, 13.62, 8.29], [0.33, 11.22, 12.41]], "Se": [[9.96, 6.6, 10.62], [6.16, 7.22, 5.28], [1.78, 8.58, 13.21], [9.48, 7.65, 7.02], [4.52, 4.49, 0.3], [6.21, 1.16, 10.73], [8.86, 0.07, 3.6], [6.56, 7.05, 9.32], [10.29, 12.6, 0.29], [1.42, 2.31, 2.71], [4.13, 9.27, 7.61], [6.18, 3.28, 3.49], [6.65, 9.36, 2.46], [0.93, 2.66, 12.55], [2.91, 5.63, 10.99], [8.77, 10.13, 9.69], [2.98, 4.34, 5.3], [0.23, 9.36, 2.72], [5.07, 13.9, 4.85], [8.11, 13.83, 7.75], [3.68, 12.23, 10.03], [13.31, 6.0, 11.95], [7.44, 10.89, 5.86], [13.97, 2.77, 8.68], [0.7, 7.29, 5.86], [3.39, 0.06, 13.38], [3.65, 1.25, 7.65], [6.68, 3.4, 7.48], [0.86, 13.15, 2.19], [7.69, 8.02, 12.98], [10.93, 4.16, 6.69], [11.71, 7.03, 4.0]]}}, "density": {"method": "The volume that VASP's r²SCAN+rVV10 gave after the learned potential's quench.", "known_error": "It was about 4% under the measured density in 32 chalcogenide glasses and films.", "g_per_cm3": 5.24}, "thermal_conductivity": {"method": "Calculated by the harmonic theory of Allen and Feldman, in r²SCAN+rVV10 without spin, by our plane-wave PAW DFT code. That relaxed the cell's atoms again at its volume, to 0.003 eV/Å, and found its force constants by perturbation theory, at 300 eV and Γ. They were interpolated to 4×4×4 wavevectors. The long-ranged forces of the Born charges are left out in this cell, where the filled and empty levels at that k-point, which may be a defect's, lie within 0.5 eV, and the levels there are smeared by 0.05 eV. A mode's diffusivity sums its couplings to the others by the heat flux, and we gave that sum's delta function a Gaussian's standard deviation of 0.4 meV, which is four spacings of the lower half of the modes. The modes have Bose–Einstein statistics, and the structure is frozen at every temperature. Anharmonicity, the long free paths of sound waves, any electrons' heat and a film's interfaces are left out.", "known_error": "It usually reads low, and it failed its check on changes. For about 35 chalcogenide glasses and films at room temperature, it gave a median of about 0.75 of the measured value, and 0.6 to 1.15 for eight in ten. Most bulk selenides read about 0.7, as did Ge₂Sb₂Te₅, the best-measured film, while one laboratory's films and two Te-rich glasses mostly read high. It followed the changes among bulk Ge–Ga–Se glasses, but among like tellurides it did worse than assuming none. Other temperatures are unchecked, and many such glasses soften or crystallise below 600 K.", "at_300_k_w_per_m_k": 0.179, "along_x_y_and_z_at_300_k_w_per_m_k": [0.173, 0.192, 0.171], "by_temperature_w_per_m_k": {"100 K": 0.161, "150 K": 0.171, "200 K": 0.175, "250 K": 0.177, "300 K": 0.179, "400 K": 0.18, "500 K": 0.18, "600 K": 0.181}}, "run_times": ["r²SCAN+rVV10 relaxation, perturbation theory and Allen–Feldman sums in our DFT code (97 atoms): 985 s on 16 vCPUs (AMD EPYC)."]}